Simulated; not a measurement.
{"formula": "VMnSi4", "space_group": "C2/m", "property": "magnetic ordering temperature, exchange couplings and magnons", "method": {"name": "r²SCAN linear response, with a classical Monte Carlo", "program": "The DFT code and UppASD 6.0.2"}, "notes": ["The spins are turned slightly, with all the electrons free to relax, and the energy is mapped on E = −Σ J e·e over pairs of unit vectors, so a positive J favours parallel spins.", "The Curie–Weiss temperature is much rougher than an ordering temperature, and can have the wrong sign where couplings compete.", "A coupling's neighbours are the number of such pairs that an atom of its first site has, on average.", "The remaining notes are on the crystal's structure and ground state.", "r²SCAN can give a metal moments that are too large, or that the real one lacks, and can choose the wrong order."], "caution": "Some of these results are doubtful; see the notes after them.", "structure": {"cell": {"a": 8.112, "b": 3.128, "c": 6.086, "beta": 112.01}, "sites": [["V", "2a", 0, 0, 0], ["Mn", "2c", 0, 0, 0.5], ["Si", "4i", 0.3349, 0, 0.1721], ["Si", "4i", 0.3381, 0, 0.6649]], "relaxed_in": "r²SCAN", "starting_structure": "a calculated one from the Alexandria database"}, "values": {"curie_temperature_K": 207, "mean_field_temperature_K": 327, "curie_weiss_temperature_K": 327, "model_keeps_the_order": true, "magnon_bandwidth_meV": 519, "spin_wave_stiffness_meV_Å2": 785, "exchange_stiffness_pJ_per_m": 3.0, "mean_spins_with_what_they_induce_μB": {"Mn": 0.69}, "chief_couplings": [{"pair": "Mn–Mn", "distance_Å": 3.13, "neighbours": 2, "J_meV": 32.5}, {"pair": "Mn–Mn", "distance_Å": 4.35, "neighbours": 4, "J_meV": 1.3}, {"pair": "Mn–Mn", "distance_Å": 6.09, "neighbours": 2, "J_meV": 6.9}, {"pair": "Mn–Mn", "distance_Å": 6.2, "neighbours": 4, "J_meV": 1.1}, {"pair": "Mn–Mn", "distance_Å": 6.26, "neighbours": 2, "J_meV": -3.2}, {"pair": "Mn–Mn", "distance_Å": 6.84, "neighbours": 4, "J_meV": -1.2}]}, "ground_state": {"method": "r²SCAN", "program": "dft", "energy_above_hull_meV_per_atom": 39, "magnetic_order": "ferromagnetic"}, "notes_on_the_results": {"notes": ["In this calculation it is a metal. The moment on V (0.14 μB) counts as induced, and not as a spin. Induced moments are by Hirshfeld's partitioning.", "All of one atom's couplings add up to: Mn +84.6 meV. The model fades them out between 12 and 24 Å, and each sum is of the faded ones, though the chief couplings are given whole.", "In the model this order is stable against every small turn, so no spiral, canting or other order lies lower.", "Moments this small change their size as they turn, which the model leaves out, so the temperatures may be wrong by a factor of two or more.", "The magnons are from linear spin-wave theory without anisotropy. Their stiffness is the geometric mean of three principal values that run from 600 to 990 meV Å². The higher magnons would be broadened by the electrons' spin flips. The model holds these small moments at a fixed size, so its magnons may be far off.", "The response is on a k-mesh of 1,536 points, with a smearing of 0.1 eV.", "A metal's distant couplings converge slowly. In our test on 142 metals of up to 16 atoms, by the force theorem, a k-mesh 1.5 times as fine, with the couplings faded out by 36 Å, changed the mean-field temperature by a median 1%. It changed those stiffnesses and magnon speeds that we would give as values by a median 3%, and one in ten by over 14%, and it reversed the order's stability against small turns in 9 of the metals."]}, "run_times": {"this_property": ["r²SCAN single point (6 atoms, 240 k-points, spin-polarised, light settings): 7 s on 4 vCPUs (AMD EPYC).", "r²SCAN single point with exchange couplings (6 atoms, 1,536 k-points, spin-polarised): 7.7 min on 4 vCPUs (Intel Xeon).", "UppASD, classical Heisenberg Monte Carlo temperature scan with the model's ground state and spin waves (1 spin and 403 couplings per cell, supercells of some thousands of spins): 9.5 min on 2 vCPUs (AMD EPYC).", "Together these used 50 vCPU-minutes."]}}